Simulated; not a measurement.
{"formula": "Sc8SbAs3Te4", "space_group": "R-3m", "property": "optical response and colour of a metal", "method": {"name": "r²SCAN", "program": "dft", "known_error": "In our tests on 21 metals, its reflectance near 633 nm missed the measured one by 4 percentage points in the median, but by 19 to 28 in copper, TiN and AuAl₂, and in an earlier test by 38 in VN."}, "notes": ["The spectrum is that of independent particles, without local fields or spin–orbit coupling. The free electrons' damping isn't calculated, but taken as 0.1 eV. The transitions between bands are smeared by 0.1 eV, and their lifetimes, which would smooth peaks and dips, are left out.", "A reflectance is a flat surface's at normal incidence, and the colour is that of its mirror reflection in daylight. They and ε are means over polarisations. The film is free-standing and has that mean ε, and the sunlight is AM1.5G. The sphere is far smaller than the wavelength, and a value for a range is a mean over photon energy. The dip is the lowest clear local minimum from 390 to 750 nm, and its place is only rough.", "The lowest plasmon is taken as the first energy at which ε₁ rises through zero with an ε₂ under 2, or under 5 if that zero is sharp. The strongest peak of energy loss can lie far higher. Over 8 eV ε₁ often grazes zero, so the plasmon can be many eV wide, and another zero could have counted. Its energy hasn't been tested against measurement."], "values": {"unscreened_plasma_energy_of_free_electrons_eV": 3.19, "least_unscreened_plasma_energy_over_polarisations_eV": 2.43, "polarisation_of_plasmon_and_onset": "across c", "lowest_plasmon_eV": 16.73, "interband_onset_eV": null, "reflectance_percent": {"450 nm": 33, "550 nm": 34, "633 nm": 33, "650 nm": 33}, "permittivity_at_633_nm": {"ε1": 6.7, "ε2": 8.4}, "dip_in_reflectance": {"wavelength_nm": 490, "reflectance_percent": 32}, "interband_ε2": {"0.5 eV": 7.8, "0.75 eV": 4.5, "1 eV": 5.6, "1.25 eV": 7.9, "1.5 eV": 9.0, "2 eV": 8.3, "3 eV": 9.2, "5 eV": 8.8}, "colour_CIELAB": {"L*": 64, "a*": 0, "b*": 0, "C*": 0}, "sunlight_absorbed_by_an_opaque_piece_percent": 62, "daylight_through_a_10_nm_film_percent": 44, "width_of_hyperbolic_range_eV": 0.2, "absorption_of_a_small_sphere_in_water_um2_per_um3": {"400 to 700 nm": 12, "700 to 1350 nm": 9.5}, "mean_interband_ε2_from_800_to_2500_nm": 6.6}, "structure": {"cell": {"a": 8.066, "c": 20.126}, "sites": [["Sc", "6c", 0, 0, 0.2624], ["Sc", "18h", 0.1594, 0.8406, 0.5934], ["Sb", "3a", 0, 0, 0], ["As", "9e", 0.5, 0, 0], ["Te", "3b", 0, 0, 0.5], ["Te", "9d", 0.5, 0, 0.5]], "relaxed_in": "r²SCAN", "starting_structure": "a calculated one from the Alexandria database"}, "ground_state": {"method": "r²SCAN", "program": "dft", "energy_above_hull_meV_per_atom": 47, "magnetic_order": "none"}, "notes_on_the_results": {"notes": ["The free electrons' plasma energy is 3.19 eV (3.5 across c and 2.4 along c). The plasmon is given for light polarised across c, where the crystal conducts best. That polarisation's ε₁ first rises through zero at 1.09 eV, but with an ε₂ of 5.7 that is too damped to count as a plasmon. The lowest zero that is sharp, or has little loss, is the plasmon at 16.73 eV. By axis, the lowest plasmons are: none under 8 eV (a zero at 1.09 eV is too damped) across c and 0.68 eV along c.", "Up to 8 eV, the mean ε₂ of the transitions between bands has a local peak of 11 at 3.6 eV. For light polarised across c, the ε₂ of the transitions between bands is already over 1 at 0.3 eV, the lowest energy that is looked at, so no onset is given. A clear window, in which it stays under 1 just above the plasmon, is looked for only where the plasmon lies under 5 eV.", "At 633 nm, depending on the polarisation, it reflects 32% across c and 35% along c, a contrast of 3 points.", "Between 0.5 and 5 eV, a small sphere of it in water absorbs with its most prominent peak at 0.99 eV, where its cross-section for each volume is 14 μm² per μm³ and ε is −3.4 + 5.1i for the polarisation that absorbs most. By 5 eV that cross-section has risen further, to 55. The sphere's plasmon needs ε₁ near −3.5 and a small ε₂.", "From 0.74 eV to 0.94 eV the crystal is hyperbolic: ε₁ is negative for one polarisation and positive for another, and in both larger in size than ε₂. The loss matters least at 0.79 eV, where ε is −14 + 7.6i across c and 6.7 + 3.3i along c. Its lower end is set by the positive ε₁, and just beyond it ε is 3.1 + 3.4i along c. Its upper end is set by the negative ε₁, and just beyond it ε is −5.2 + 5.2i across c."]}, "run_times": {"this_property": ["r²SCAN single point with independent-particle optics (16 atoms, 196 k-points, 253 bands, k·p interpolation between the k-points): 3.3 min on 4 vCPUs (AMD EPYC)."]}}